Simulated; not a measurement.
{"material": "amorphous Fe₇₇B₁₃Nb₁₀", "nominal_atomic_percent": {"B": 13.0, "Fe": 77.0, "Nb": 10.0}, "how_its_cells_were_made": "The learned potential PET-OMat-S 1.0 cooled 4 melts of about 100 atoms (starting temperature 2900 to 3200 K) at 79 to 89 K/ps, with its pressure corrected to DFT's, to 45% of their starting temperature, and then to 300 K in a few ps. VASP, in r²SCAN at one k-point, with collinear spin from a ferromagnetic start, then relaxed each glass's atoms and volume at 0 K. So fast a quench leaves more disorder than a real glass has, and the composition may really crystallise or unmix.", "cell": "Number 3 of 4. One cell's values scatter about the glass's.", "atoms_in_the_cell": {"B": 12, "Fe": 75, "Nb": 10}, "structure": {"method": "A learned potential's quench, relaxed in r²SCAN by VASP.", "cubic_cell_side_angstrom": 10.443, "positions_angstrom": {"B": [[2.07, 0.88, 5.37], [4.11, 2.5, 3.59], [4.35, 5.04, 6.65], [7.79, 8.82, 2.05], [1.58, 7.21, 10.26], [9.25, 5.78, 8.4], [3.33, 8.29, 7.04], [7.18, 4.76, 0.24], [1.16, 0.75, 2.02], [10.02, 9.36, 4.18], [9.6, 1.8, 8.11], [1.98, 7.41, 6.29]], "Fe": [[0.77, 5.3, 9.91], [0.62, 9.8, 6.01], [7.46, 0.25, 1.2], [1.23, 5.06, 3.45], [7.8, 3.76, 4.83], [6.9, 2.55, 0.75], [1.24, 1.99, 0.21], [1.37, 9.25, 2.93], [10.18, 7.48, 9.41], [2.75, 8.2, 1.12], [5.89, 3.33, 2.89], [2.43, 5.6, 1.27], [3.93, 9.02, 2.96], [0.92, 3.09, 8.61], [8.96, 3.7, 7.27], [2.51, 7.07, 3.39], [9.22, 0.73, 10.06], [6.89, 0.16, 6.56], [2.55, 5.28, 5.46], [5.27, 9.95, 4.65], [9.78, 1.89, 1.61], [3.14, 0.21, 1.1], [2.81, 9.33, 5.15], [2.93, 4.07, 9.79], [6.35, 5.6, 6.4], [6.3, 1.75, 4.71], [5.22, 4.76, 0.87], [8.83, 5.96, 0.02], [4.81, 3.91, 5.04], [4.92, 5.08, 8.62], [3.28, 3.24, 7.39], [9.27, 5.51, 3.54], [9.58, 9.97, 2.18], [7.47, 1.63, 8.66], [10.33, 7.71, 7.13], [2.77, 0.1, 7.27], [7.74, 10.09, 3.94], [1.84, 2.78, 2.4], [5.01, 1.05, 7.99], [3.78, 6.71, 10.05], [0.83, 2.1, 6.51], [0.4, 0.9, 4.03], [9.12, 9.9, 8.09], [2.31, 2.98, 4.75], [6.22, 8.29, 3.31], [4.94, 9.43, 6.88], [5.23, 2.99, 9.48], [6.67, 9.57, 8.89], [8.83, 9.0, 5.88], [0.1, 4.33, 1.48], [5.36, 0.77, 10.37], [1.77, 8.39, 8.41], [4.13, 1.4, 5.68], [7.89, 7.57, 8.16], [8.61, 7.81, 3.74], [5.4, 0.8, 2.53], [4.04, 2.57, 1.24], [3.1, 1.53, 9.35], [3.14, 6.28, 7.74], [5.32, 7.35, 7.91], [10.04, 3.13, 3.62], [2.92, 0.8, 3.44], [0.47, 7.35, 4.75], [6.74, 7.99, 5.69], [6.37, 6.75, 10.05], [8.44, 8.65, 0.08], [7.97, 1.87, 3.07], [7.49, 6.79, 1.7], [8.11, 4.14, 2.03], [4.62, 6.73, 2.12], [3.68, 4.65, 3.14], [0.85, 0.55, 8.49], [3.86, 9.42, 9.25], [0.06, 4.26, 5.47], [7.3, 5.09, 8.57]], "Nb": [[8.72, 6.13, 6.01], [5.51, 8.81, 0.87], [8.86, 1.54, 5.84], [0.08, 7.12, 1.74], [6.54, 5.71, 3.78], [0.78, 9.62, 0.17], [4.33, 7.08, 5.23], [0.9, 5.36, 7.46], [9.15, 3.44, 9.87], [6.16, 3.12, 6.97]]}}, "density": {"method": "The volume that VASP's r²SCAN gave after the learned potential's quench.", "known_error": "Against 31 measured amorphous metals it was 3% high on average, and its root-mean-square error in a change was 9%.", "g_per_cm3": 7.65}}